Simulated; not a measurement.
{"formula": "Tl2CaNpS4", "space_group": "P2/m", "property": "orbital make-up of the electronic states", "method": {"name": "r²SCAN+rVV10, with Löwdin's projections of the states", "program": "our DFT code", "known_error": "In our tests on 61 crystals, our DFT code and VASP agreed within 0.05 eV on a centre and 1 point on a share nine times in ten, but another choice of orbitals often changes a share by 10 to 60% of itself, and typically moves a centre by 0.1 eV, or by 0.3 for an early metal's d and 0.7 for a metal's p."}, "notes": ["Our DFT code projects the states on free atoms' orbitals, made orthogonal by Löwdin's method, and our own script averages over energy, so counts and shares are approximate.", "A shell's centre is the mean energy of the middle 80% of its filled states, over all its element's atoms, and its marks are the means around their 10% and 90% points. Its count includes its share of the bonds, so a formally empty shell has one too.", "Energies are from the valence-band top, and states are counted down to −12 eV, or −17 for Tl 6s, Tl 6p, Np 6d and S 3p. A shell may have gaps between its marks, so its centre is a mean and needn't be a level. Weight in a distant band can pull a mark far out, and the centre too.", "In reality the 5f states of Np are much changed by spin–orbit coupling and by correlation, which are left out, so their figures are only a rough guide.", "The shares of the highest filled and the lowest empty state are means over any states that are degenerate with them. Those within 0.3 eV can differ, since a flatter band nearby can outweigh that state.", "The rest of the states lies in shells that aren't named, such as most elements' outer s, or in no orbital, as between the atoms. Most metals' empty p shells aren't projected on, so their neighbours' counts and shares take in part of that weight.", "The empty d shell of Ca is projected on for the shares, and not for the counts.", "The d shells of Ca and Np are wide enough to take in part of the neighbours' states, so their weight in the filled states can be too high.", "These states are calculated without spin–orbit coupling, which would split Tl 6p.", "The remaining notes are on the crystal's structure and ground state.", "A partly filled 5f shell has several states in r²SCAN, and a calculation can end in one that is up to 0.1 eV per atom above the lowest, with another gap and another ranking of the magnetic orders.", "The ground state's moments on neptunium are the spins alone, without the orbital moments that spin–orbit coupling brings. The real moments on neptunium, and their order, may be quite different, or they may vanish.", "r²SCAN puts the filled 5f levels of neptunium too high and the empty ones too low, so the real gap may be much wider than r²SCAN's.", "r²SCAN+rVV10 can choose the wrong magnetic order, or give one to a crystal that really has none."], "structure": {"cell": {"a": 6.965, "b": 4.068, "c": 7.765, "beta": 107.36}, "sites": [["Tl", "1a", 0, 0, 0], ["Tl", "1e", 0.5, 0.5, 0], ["Ca", "1f", 0, 0.5, 0.5], ["Np", "1g", 0.5, 0, 0.5], ["S", "2m", 0.2504, 0, 0.7004], ["S", "2n", 0.2775, 0.5, 0.2991]], "relaxed_in": "r²SCAN+rVV10", "starting_structure": "a calculated one from the Alexandria database"}, "values": {"filled_shells": {"Tl 6s": {"electrons_per_atom": 1.9, "centre_eV": -4.4, "lower_mark_eV": -6.0, "upper_mark_eV": -1.1}, "Tl 6p": {"electrons_per_atom": 0.9, "centre_eV": null, "lower_mark_eV": null, "upper_mark_eV": -1.8}, "Np 6d": {"electrons_per_atom": 2.3, "centre_eV": null, "lower_mark_eV": null, "upper_mark_eV": -1.7}, "Np 5f": {"electrons_per_atom": 3.9, "centre_eV": -1.05, "lower_mark_eV": -2.3, "upper_mark_eV": -0.5}, "S 3p": {"electrons_per_atom": 4.7, "centre_eV": -2.32, "lower_mark_eV": -4.0, "upper_mark_eV": -1.2}}, "shares_within_0.3_eV_of_the_valence_band_top_percent": {"S 3p": 53, "Np 5f": 26, "Tl 6s": 15, "Ca 3d": 1, "Tl 6p": 1, "Np 6d": 1, "the rest": 2}, "shares_within_0.3_eV_of_the_conduction_band_bottom_percent": {"Np 5f": 81, "S 3p": 8, "Tl 6p": 3, "Np 6d": 3, "Ca 3d": 2, "the rest": 2}, "shares_of_the_highest_filled_state_percent": {"S 3p": 60, "Np 5f": 20, "Tl 6s": 18, "the rest": 2}, "shares_of_the_lowest_empty_state_percent": {"Np 5f": 81, "Ca 3d": 7, "S 3p": 5, "Tl 6p": 4, "the rest": 3}}, "ground_state": {"method": "r²SCAN+rVV10", "program": "our DFT code", "energy_above_hull_meV_per_atom": 16, "magnetic_order": "antiferromagnetic"}, "notes_on_the_results": {"notes": ["Part of Tl 6p lies far down, among the s bands, which pull its lower mark down to −12.1 eV, and can pull its centre too, which comes out at −4.53 eV, so neither is given as a value.", "Part of Np 6d lies far down, among the s bands, which pull its lower mark down to −12.3 eV, and can pull its centre too, which comes out at −4.47 eV, so neither is given as a value."]}, "run_times": {"this_property": ["Our DFT code, r²SCAN+rVV10 single point with density of states, 2 runs (16 atoms, 105 k-points, 448-point k-mesh for the density of states, spin-polarised): 3.5 to 4.3 min each on 16 vCPUs.", "Of these, the runs added for the analysis of the shells (methods run: r²SCAN+rVV10) used 56 vCPU-minutes.", "Of these, the runs added for the analysis of the band edges (methods run: r²SCAN+rVV10) used 69 vCPU-minutes.", "A calculation may also rest on runs that weren't added for it."]}}